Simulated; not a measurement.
{"formula": "Cs3RbMo2S8", "space_group": "P-3m1", "property": "effective masses", "method": {"name": "r²SCAN+rVV10 without spin–orbit coupling or phonons, as the bare bands' conductivity masses, averaged over each edge's carriers at 300 K", "program": "The DFT code and BoltzTraP2 26.3.1", "known_error": "We have no test on bands as narrow as its holes', whose masses depend strongly on the functional, and whose real carriers often hop as small polarons, while in our tests the electrons' masses of 12 semiconductors were 8% off HSE06's."}, "notes": ["A carrier's mass is the harmonic mean over directions.", "The distance to the next band is the least at one k-point, among the states within 0.1 eV of the edge.", "The remaining notes are on the crystal's structure and ground state.", "The gap in r²SCAN+rVV10 is typically 20 to 30% too narrow, by our tests."], "caution": "The crystal's structure or ground state is in some doubt; see the notes after the results.", "structure": {"cell": {"a": 7.4, "c": 10.088}, "sites": [["Cs", "1a", 0, 0, 0], ["Cs", "2d", "1/3", "2/3", 0.3517], ["Rb", "1b", 0, 0, 0.5], ["Mo", "2d", "1/3", "2/3", 0.7942], ["S", "2d", "1/3", "2/3", 1.0079], ["S", "6i", 0.173, 0.827, 0.7185]], "relaxed_in": "r²SCAN+rVV10", "starting_structure": "a calculated one from the Alexandria database"}, "values": {"electron_mass_mₑ": 1.9, "electron_masses_by_direction_mₑ": {"in the ab plane": 1.6, "along c": 2.8}, "electron_density_of_states_mass_mₑ": 3.7, "effective_density_of_conduction_states_at_300_K_per_cm3": 1.8e+20, "conduction_bottom_at": "M", "distance_to_the_next_conduction_band_eV": 0.11, "hole_mass_mₑ": 3.0, "hole_masses_by_direction_mₑ": {"in the ab plane": 2.2, "along c": 11}, "hole_density_of_states_mass_mₑ": 8.0, "effective_density_of_valence_states_at_300_K_per_cm3": 5.6e+20, "valence_top_at": "Γ", "distance_to_the_next_valence_band_eV": 0.0}, "ground_state": {"method": "r²SCAN+rVV10", "program": "dft", "energy_above_hull_meV_per_atom": 65, "magnetic_order": "none"}, "notes_on_the_results": {"notes": ["The remaining notes are on the crystal's structure and ground state.", "The crystal's relaxation moved far from the starting structure."]}, "run_times": {"this_property": ["r²SCAN+rVV10 single point with band energies, 5 runs (14 atoms, 18 k-points): from 8 s (bands at 24 k-points) to 26 s (bands at 320 k-points) on 16 vCPUs, summing to 88 s.", "BoltzTraP2, band interpolation and Boltzmann transport (14 atoms, 10 bands, 384 irreducible k-points): 4 s on 4 vCPUs (Intel Xeon).", "Together these used 24 vCPU-minutes."]}}